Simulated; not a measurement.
{"formula": "CsGdPo2", "space_group": "R-3m", "property": "orbital make-up of the electronic states", "method": {"name": "r²SCAN+rVV10, with Löwdin's projections of the states", "program": "our DFT code", "known_error": "In our tests on 61 crystals, our DFT code and VASP agreed within 0.05 eV on a centre and 1 point on a share nine times in ten, but another choice of orbitals often changes a share by 10 to 60% of itself, and typically moves a centre by 0.1 eV, or by 0.3 for an early metal's d and 0.7 for a metal's p."}, "notes": ["Our DFT code projects the states on free atoms' orbitals, made orthogonal by Löwdin's method, and our own script averages over energy, so counts and shares are approximate.", "A shell's centre is the mean energy of the middle 80% of its filled states, over all its element's atoms, and its marks are the means around their 10% and 90% points. Its count includes its share of the bonds, so a formally empty shell has one too.", "r²SCAN puts Gd's filled 4f states about 3 eV too high, and its empty ones too low.", "Energies are from the valence-band top, and states are counted down to −12 eV, or −17 for Cs 5p, Gd 5d and Po 6p. A shell may have gaps between its marks, so its centre is a mean and needn't be a level. Weight in a distant band can pull a mark far out, and the centre too.", "The shares of the highest filled and the lowest empty state are means over any states that are degenerate with them. Those within 0.3 eV can differ, since a flatter band nearby can outweigh that state.", "The rest of the states lies in shells that aren't named, such as most elements' outer s, or in no orbital, as between the atoms. Most metals' empty p shells aren't projected on, so their neighbours' counts and shares take in part of that weight.", "The empty d shell of Cs isn't projected on, so the other atoms' shares take in part of that weight.", "The d shell of Gd is wide enough to take in part of the neighbours' states, so its weight in the filled states can be too high.", "These states are calculated without spin–orbit coupling, which would split Cs 5p, Gd 4f and Po 6p, and could mix or swap the make-up of the band edges.", "The remaining notes are on the crystal's structure and ground state.", "Nearly all the compounds of Po from which the hull is built are copies of like elements' compounds, so a missing competing phase is likelier than usual.", "Without spin–orbit coupling, the gap in r²SCAN+rVV10 of a compound of Pb, Bi or Po can be far wider than the real one, as it is in PbTe and Bi₂Te₃.", "With spin–orbit coupling a gap in r²SCAN+rVV10 is usually too narrow, so it needn't be nearer the real one than the gap without.", "r²SCAN+rVV10 can choose the wrong magnetic order, or give one to a crystal that really has none."], "values": {"filled_shells": {"Cs 5p": {"electrons_per_atom": 6.0, "centre_eV": -9.0, "lower_mark_eV": -9.2, "upper_mark_eV": -8.9}, "Gd 5d": {"electrons_per_atom": 1.8, "centre_eV": -2.07, "lower_mark_eV": -8.6, "upper_mark_eV": -1.1}, "Gd 4f": {"electrons_per_atom": 7.1, "centre_eV": -5.41, "lower_mark_eV": -5.4, "upper_mark_eV": -5.4}, "Po 6p": {"electrons_per_atom": 4.8, "centre_eV": -1.6, "lower_mark_eV": -2.8, "upper_mark_eV": -0.7}}, "shares_within_0.3_eV_of_the_valence_band_top_percent": {"Po 6p": 89, "Gd 4f": 5, "Gd 5d": 4, "the rest": 2}, "shares_within_0.3_eV_of_the_conduction_band_bottom_percent": {"Gd 4f": 83, "Gd 5d": 12, "Po 6p": 1, "the rest": 4}, "shares_of_the_highest_filled_state_percent": {"Po 6p": 92, "Gd 4f": 7, "the rest": 1}, "shares_of_the_lowest_empty_state_percent": {"Gd 5d": 73, "Po 6p": 4, "the rest": 23}}, "structure": {"cell": {"a": 4.637, "c": 27.101}, "sites": [["Cs", "3a", 0, 0, 0], ["Gd", "3b", 0, 0, 0.5], ["Po", "6c", 0, 0, 0.2318]], "relaxed_in": "r²SCAN+rVV10", "starting_structure": "a guess, made by putting other elements into another crystal's structure, with its cell estimated from like compounds, by learned potentials and a fit to DFT's volumes"}, "ground_state": {"method": "r²SCAN+rVV10", "program": "our DFT code", "energy_above_hull_meV_per_atom": 0, "magnetic_order": "antiferromagnetic"}, "notes_on_the_results": {"notes": ["The highest energy at which Cs 5p holds most of the states is −8.79 eV, and the next band begins 3.35 eV above that."]}, "run_times": {"this_property": ["Our DFT code, r²SCAN+rVV10 single point with density of states (8 atoms, 144 k-points, 1,183-point k-mesh for the density of states, spin-polarised): 2.2 min on 16 vCPUs (Intel Xeon)."]}}